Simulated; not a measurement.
{"subject": "Segregation of Al to the coincidence interface of Cu(111) with Ta-terminated WC-type TaN(0001)", "series": ["Guests at the coincidence interface of Cu(111) with Ta-terminated WC-type TaN(0001), in which the guest changes", "Al at the interfaces of Cu (fcc), in which the other material or the faces that meet changes"], "method": "Plane-wave PAW r²SCAN, at a cutoff of 510 eV, with no spin–orbit coupling, zero-point energy or entropy. The periodic cell has 147 sites and one guest for every 0.66 nm² of the interface, 8.8 Å from its images. Its size is fixed, and its second interface, whose atoms are held, is 14.7 Å away across the Cu. The learned potential PET-MAD proposed forms at the interface from 19 starts. r²SCAN relaxed 6 of those forms, mostly the likeliest to be lowest. The perfect crystal, in a cell of 108 sites, was searched likewise. The starts had the guest both on sites and in holes, and an atom that it replaces goes to the perfect crystal. A guest beside a vacancy wasn't tried, and a large one may lie lower there. Nor was it tried on the sites of the TaN or inside that, where it may lie lower. Relaxations ran to 0.015 eV/Å, looser than the program's default, on 6 k-points with a Gaussian smearing of 0.25 eV. Each energy is a single point on 33 k-points, at a smearing of 0.15 eV, with a search for lower electronic states, extrapolated to no smearing. In those the program solves a few k-points and interpolates to the rest, which isn't its default, and the search's trials take a coarser mesh. The other cells' meshes are about as dense. The other methods are such single points on r²SCAN's lowest structures, scaled to their own volume of Cu: PBEsol (480 eV, lengths × 0.9964) and RPBE (480 eV, lengths × 1.0269). Neighbours are an element's atoms up to 1.25 times as far as its nearest. A Bader charge is left out where the program warned that the basins are ill-defined. A segregation energy is a form's energy less that of the guest's lowest form in the perfect crystal, so a negative one means that the interface binds it. Whether the guest would dissolve or precipitate isn't tested.", "known_errors": "In our tests on 6 cases at interfaces, twice the area moved the lowest segregation energy by 0.04 eV on average (8% of the mean size, and at most 0.11 eV), and the change in the work of separation by 0.07 eV on average (8% of the mean size, and at most 0.18 eV). Harder searches on other potentials found a form over 0.05 eV lower, in the bulk or at the interface, in none of 20 random cases, and on the faces in 4 of 20. None of those tests had a compound wire or SiO2. ", "lab_check": "Too few measurements could be compared to pass or fail our segregation energies at interfaces. Against the only one, a loosely measured enthalpy at Al's interface with Al₂O₃, r²SCAN bound the guest too weakly, by 57% of the measured size.", "clean_interface": {"method": "r²SCAN", "surface_cells_of_wire_and_partner": [4, 3], "angle_between_their_shortest_lattice_vectors_deg": 30.0, "wire_strain_percent": 0, "partner_principal_strains_percent": [-0.6, -0.6], "wire_thickness_A": 14.7, "partner_thickness_A": 11.0, "wire_atoms_in_a_full_layer": 12, "wire_atoms_added_at_the_interface": 0, "wires_outer_layers": [{"atoms": 12, "spacing_from_the_partners_first_layer_A": 2.31}], "pairs_across_the_interface": {"Cu-N": {"shortest_A": 3.84}, "Cu-Ta": {"shortest_A": 2.54, "within_3.62_A": {"pairs_per_nm2": 54.2, "mean_A": 2.9}}}, "work_of_separation_J_m2": 3.86, "work_of_parting_one_layer_within_the_wire_J_m2": 3.1, "found_by": "learned potentials' searches over translations and the number of the wire's atoms, with the lowest forms relaxed in r²SCAN. The orientation and termination were chosen, and the interface was kept sharp."}, "in_the_perfect_crystal": [{"form": "in place of Cu", "r²SCAN": {"site_without_the_guest": {"neighbours": "12 Cu at a mean 2.53 Å", "Voronoi_volume_A3": 11.4}, "guest_to_neighbours_A": {"Cu": [2.54, 2.54, 2.54, 2.54, 2.54, 2.54, 2.54, 2.54, 2.54, 2.54, 2.55, 2.55]}, "guest_Voronoi_volume_A3": 11.7, "largest_move_of_the_host_A": 0.02, "guest_Bader_charge_e": 1.75}}], "at_the_interface": [{"form": "in place of Cu, 1.1 Å from the plane", "such_places_per_nm2": 4.52, "r²SCAN": {"site_without_the_guest": {"neighbours": "9 Cu at a mean 2.54 Å and 3 Ta at a mean 2.82 Å", "Voronoi_volume_A3": 12.3}, "guest_to_neighbours_A": {"Cu": [2.37, 2.37, 2.37, 2.56, 2.56, 2.56, 2.7, 2.7, 2.71], "Ta": [2.86, 2.86, 2.87]}, "guest_Voronoi_volume_A3": 12.5, "largest_move_of_the_host_A": 0.03, "segregation_energy_eV": -0.18}}, {"form": "in place of Cu, 3.2 Å from the plane (the tightest site)", "such_places_per_nm2": 4.52, "r²SCAN": {"site_without_the_guest": {"neighbours": "12 Cu at a mean 2.53 Å", "Voronoi_volume_A3": 11.5}, "guest_to_neighbours_A": {"Cu": [2.5, 2.5, 2.5, 2.55, 2.56, 2.56, 2.56, 2.56, 2.56, 2.58, 2.58, 2.58]}, "guest_Voronoi_volume_A3": 11.7, "largest_move_of_the_host_A": 0.03, "guest_Bader_charge_e": 1.74, "segregation_energy_eV": -0.04}}, {"form": "in place of Cu, 3.2 Å from the plane", "such_places_per_nm2": 13.55, "r²SCAN": {"site_without_the_guest": {"neighbours": "12 Cu at a mean 2.53 Å", "Voronoi_volume_A3": 11.5}, "guest_to_neighbours_A": {"Cu": [2.49, 2.5, 2.53, 2.53, 2.54, 2.55, 2.55, 2.56, 2.58, 2.58, 2.59, 2.61]}, "guest_Voronoi_volume_A3": 11.7, "largest_move_of_the_host_A": 0.04, "guest_Bader_charge_e": 1.73, "segregation_energy_eV": -0.04}}, {"form": "in place of Cu, 1.2 Å from the plane (the roomiest site)", "such_places_per_nm2": 13.55, "r²SCAN": {"site_without_the_guest": {"neighbours": "9 Cu at a mean 2.54 Å and 3 Ta at a mean 2.93 Å", "Voronoi_volume_A3": 12.6}, "guest_to_neighbours_A": {"Cu": [2.37, 2.47, 2.53, 2.53, 2.55, 2.59, 2.6, 2.62, 2.69], "Ta": [2.67, 3.08, 3.08]}, "guest_Voronoi_volume_A3": 12.8, "largest_move_of_the_host_A": 0.17, "guest_Bader_charge_e": 1.54, "segregation_energy_eV": 0.0}}, {"form": "interstitial, 1.2 Å from the plane", "such_places_per_nm2": 4.52, "r²SCAN": {"nearest_site_of_the_clean_cell_A": 1.47, "guest_to_neighbours_A": {"Cu": [2.31, 2.31, 2.31, 2.57, 2.57, 2.57, 2.6, 2.61, 2.61], "Ta": [2.88, 2.89, 2.89]}, "guest_Voronoi_volume_A3": 12.0, "largest_move_of_the_host_A": 0.87, "guest_Bader_charge_e": 1.72, "segregation_energy_eV": 0.69}}, {"form": "near a site of Cu, whose atom it has pushed into a hole, 1.2 Å from the plane", "such_places_per_nm2": 13.55, "r²SCAN": {"site_without_the_guest": {"neighbours": "9 Cu at a mean 2.54 Å and 3 Ta at a mean 2.93 Å", "Voronoi_volume_A3": 12.6}, "guest_off_that_site_A": 0.87, "guest_to_neighbours_A": {"Cu": [2.31, 2.34, 2.38, 2.42, 2.43, 2.54, 2.67, 2.78], "Ta": [2.75, 2.85, 3.39]}, "guest_Voronoi_volume_A3": 12.3, "largest_move_of_the_host_but_for_the_pushed_atom_A": 0.85, "guest_Bader_charge_e": 1.69, "segregation_energy_eV": 0.83}}], "lowest_form": {"segregation_energy_eV": {"r²SCAN": -0.18, "PBEsol": -0.1, "RPBE": -0.18}, "agreement": "The methods agree on the sign. In r²SCAN, PBEsol and RPBE the interface binds the guest. They span 0.08 eV, or 44% of the largest."}, "cohesion": {"method": "The cell is parted between its two materials by 13 Å of vacuum, with a dipole correction, and relaxed. The change in the work of separation is the guest's energy on the faces less that in its lowest form at the interface (Rice and Wang's measure), so a positive one strengthens it and a negative one embrittles it. This is ideal brittle parting, with no plasticity, and it matters only as far as the guest gathers there. r²SCAN relaxed 4 of the potential's forms on the faces. The two materials stay joined at the cell's second interface.", "lab_check": "This sort missed its lab check, of the sign of a guest's effect on adhesion. With the guest in the lowest form that counted on either face, r²SCAN (in some cases r²SCAN+rVV10) had the right sign in 12 of 13 cases where it lowers a measured adhesion, and in 6 of 11 where it raises one (3 of 11 before we found values on oxides' faces unsound, and stopped counting them). With the guest kept on the wire's face those were 9 of 13 and 9 of 11. Most of the measurements are loose, and a bare face can be far more reactive than a real one.", "doubts": ["Some of these results are doubtful; see the notes after them."], "with_the_guest_on_the_face_of_the_wire": {"form": "in place of Cu, 0.2 Å beyond the outermost plane of the face of Cu", "r²SCAN": {"site_without_the_guest": {"neighbours": "9 Cu at a mean 2.52 Å"}, "guest_to_neighbours_A": {"Cu": [2.54, 2.54, 2.54, 2.54, 2.54, 2.54, 2.63, 2.63, 2.63]}, "largest_move_of_the_host_A": 0.05, "guest_Bader_charge_e": 1.37, "change_in_work_function_eV": 0.0, "segregation_energy_eV": -0.17}, "change_in_work_of_separation_eV_per_guest": {"r²SCAN": 0.01, "PBEsol": -0.08, "RPBE": 0.16}, "at_this_coverage": {"r²SCAN": {"J_m2": 0.0, "percent_of_the_clean_work": 0.1}}, "agreement": "The methods disagree on the sign. In PBEsol it lowers the work of separation of the interface. In RPBE it raises the work of separation of the interface. In r²SCAN the value is within 0.05 eV of zero. They span 0.24 eV, or 150% of the largest."}, "with_the_guest_on_the_face_of_the_other_material": {"form": "added, 2.1 Å beyond the outermost plane of the face of TaN", "r²SCAN": {"guest_to_neighbours_A": {"Ta": [2.7, 2.7, 2.7]}, "largest_move_of_the_host_A": 0.04, "guest_Bader_charge_e": -0.07, "change_in_work_function_eV": -0.59, "segregation_energy_eV": 0.4}, "change_in_work_of_separation_eV_per_guest": {"r²SCAN": 0.58, "PBEsol": 0.79}, "at_this_coverage": {"r²SCAN": {"J_m2": 0.14, "percent_of_the_clean_work": 3.6}}}, "notes_on_the_results": {"doubts": ["In r²SCAN, on the faces, the cell without the guest is magnetic, which may be an artefact.", "The clean Cu parts more easily within itself, so this isn't where the joint would break, and its own atoms may also gain by staying on the other face."]}}, "structure": {"about": "The lowest form at the interface, relaxed in r²SCAN, in Å, from the guest outwards. The interface is normal to z.", "cell": [[7.585, 4.379, 0.0], [-7.585, 4.379, 0.0], [0.0, 0.0, 25.724]], "atoms": "Al 0.00 0.00 0.00; Cu -1.19 2.05 0.00; Cu -1.17 -2.06 0.00; Cu 2.37 0.00 0.00; Cu -1.29 0.70 -2.10; Cu 0.04 -1.47 -2.10; Cu 1.25 0.77 -2.10; Cu 1.35 2.34 0.00; Cu -2.70 -0.01 0.00; Cu 1.36 -2.34 0.00; Ta 0.83 -1.44 2.33; Ta 0.83 1.45 2.33; Ta -1.67 0.00 2.33; Cu 0.00 2.92 -2.08; Cu -2.53 -1.46 -2.08; Cu 2.53 -1.46 -2.08; Ta 3.40 0.00 2.32; Ta -1.71 -2.94 2.32; Ta -1.70 2.95 2.33; N 1.69 0.00 3.79; N -0.85 -1.46 3.79; N -0.85 1.47 3.79; Cu -2.49 2.93 -2.08; Cu 3.78 0.69 -2.08; Cu -1.29 -3.62 -2.08; Cu 3.88 -2.04 0.00; Cu 3.89 2.04 0.00; Cu -0.01 1.46 -4.15; Cu -1.26 -0.74 -4.15; Cu 1.27 -0.72 -4.15; Cu -3.82 0.77 -2.08; Ta -4.23 -1.43 2.32; Ta -4.23 1.44 2.32; Cu -5.06 0.00 0.04; Cu 5.06 0.00 0.05; N 1.68 -2.91 3.79; N 1.68 2.92 3.79; N -3.37 0.00 3.79; Cu 0.00 -2.93 -4.14; Cu -2.53 1.46 -4.14; Cu 2.53 1.46 -4.14; Ta 0.84 -1.46 5.22; Ta 0.84 1.46 5.22; Ta -1.69 0.00 5.22; Cu -5.01 -1.45 -2.08; Cu -3.78 -0.72 -4.14; Cu 2.51 -2.92 -4.14; Cu 1.27 3.64 -4.14; Cu 3.80 -0.73 -4.15; N 4.21 -1.46 3.79; N 4.21 1.47 3.79; Ta 3.37 0.00 5.22; Ta -1.69 -2.91 5.22; Ta -1.69 2.92 5.22; Cu 0.00 0.00 -6.22; Cu 5.05 1.46 -4.14; Cu -6.34 0.68 -2.07; Cu 1.26 2.19 -6.21; Cu 1.26 -2.19 -6.21; Cu -2.53 0.00 -6.21; Cu -1.27 -2.19 -6.21; Cu 2.53 0.00 -6.21; Cu -1.27 2.19 -6.21; Ta -4.22 -1.46 5.21; Ta -4.22 1.46 5.21; N 1.68 0.00 6.66; N -0.85 -1.46 6.66; N -0.85 1.46 6.66; Ta -6.72 0.00 2.32; Cu 7.41 -0.01 0.00; N 1.68 -2.92 6.66; N 1.68 2.92 6.66; N -3.38 0.00 6.66; Cu 3.79 -2.19 -6.21; Cu -3.79 -2.19 -6.21; Cu 0.00 4.38 -6.21; Cu 6.32 -0.73 -4.15; N 6.74 0.00 3.79; Cu -5.06 0.00 -6.20; Cu 5.06 0.00 -6.21; N 4.21 -1.46 6.66; N 4.21 1.46 6.66; Ta 0.84 -1.46 8.11; Ta 0.84 1.46 8.11; Ta -1.69 0.00 8.11; Cu -0.01 -1.46 -8.27; Cu 1.27 0.72 -8.27; Cu -1.26 0.74 -8.27; Ta -6.75 0.00 5.21; Cu 2.52 -1.46 -8.27; Cu 0.00 2.92 -8.27; Cu -2.53 -1.46 -8.27; Ta 3.37 0.00 8.11; Ta -1.69 -2.92 8.11; Ta -1.69 2.92 8.11; Cu 2.52 2.92 -8.27; Cu 1.27 -3.64 -8.27; Cu -3.79 0.72 -8.27; Cu 3.79 0.74 -8.27; Ta -4.22 -1.46 8.11; Ta -4.22 1.46 8.11; N 6.74 0.00 6.66; N 1.69 0.00 9.53; N -0.85 -1.46 9.53; N -0.85 1.47 9.53; Cu 5.04 -1.46 -8.27; N 1.68 -2.91 9.53; N 1.68 2.92 9.53; N -3.37 0.00 9.53; Cu 1.24 -0.76 -10.33; Cu 6.32 0.72 -8.27; Cu -1.28 -0.69 -10.33; Cu 0.04 1.46 -10.33; N 4.21 -1.46 9.53; N 4.21 1.47 9.53; Ta -6.75 0.00 8.11; Cu 0.00 -2.92 -10.34; Cu 2.52 1.46 -10.34; Cu -2.53 1.46 -10.34; Cu 3.77 -0.69 -10.33; Cu -2.49 -2.92 -10.33; Cu -1.29 3.62 -10.33; Cu -3.82 -0.76 -10.33; Ta 0.82 -1.43 11.00; Ta 0.83 1.44 11.00; Ta -1.66 0.00 11.00; Ta 3.39 0.01 11.00; Ta -1.70 -2.94 11.00; Ta -1.70 2.95 11.00; Cu -5.02 1.46 -10.33; N 6.74 0.00 9.53; Ta -4.23 -1.43 11.00; Ta -4.23 1.44 11.00; Cu -6.34 -0.69 -10.33; Cu -0.01 0.00 -12.45; Cu 2.35 0.01 -12.41; Cu -1.18 -2.04 -12.41; Cu -1.19 2.04 -12.41; Cu 1.34 -2.34 -12.41; Cu 1.35 2.34 -12.41; Cu -2.71 0.01 -12.41; Ta -6.72 0.00 11.00; Cu 3.87 2.04 -12.41; Cu 3.88 -2.04 -12.41; Cu 5.05 0.00 -12.45; Cu -5.06 0.00 -12.45; Cu 7.41 0.01 -12.41"}, "run_times": ["relaxations with the learned potential PET-MAD, which propose the guest's sites, 3 runs (108 to 147 atoms): 95 to 201 s each on 16 vCPUs (AMD EPYC, Intel Xeon).", "r²SCAN relaxation, 4 runs (108 to 109 atoms): 87 to 184 s each on 8 vCPUs (AMD EPYC).", "r²SCAN single point, with a search for lower electronic states, in the DFT code, 6 runs (108 to 147 atoms): 36 to 220 s each on one H200.", "PBEsol stresses of the perfect crystal, for its lattice, in the DFT code (1 atoms): 4 s on 16 vCPUs (AMD EPYC).", "PBEsol single point, with a search for lower electronic states, in the DFT code, 3 runs (108 to 147 atoms): 22 to 85 s each on one H200.", "RPBE stresses of the perfect crystal, for its lattice, in the DFT code (1 atoms): 5 s on 16 vCPUs (AMD EPYC).", "RPBE single point, with a search for lower electronic states, in the DFT code, 3 runs (108 to 147 atoms): 28 to 85 s each on one H200.", "RPBE single point, with a search for lower electronic states, in the DFT code, 2 runs (108 to 147 atoms): 30 to 82 s each on one H100.", "r²SCAN relaxation, in which at least one calculation stopped for want of memory, 10 runs: 483 to 1,694 s each on 8 vCPUs (AMD EPYC).", "r²SCAN relaxation, 4 runs (147 to 148 atoms): 336 to 1,146 s each on 16 vCPUs (AMD EPYC, Intel Xeon).", "r²SCAN relaxation, 4 runs (147 to 148 atoms): 17 to 34 s each on one H200.", "r²SCAN relaxation, 8 runs (147 to 148 atoms): 14 to 29 s each on one H100.", "r²SCAN single point, with a search for lower electronic states, in the DFT code, 5 runs (147 to 148 atoms): 61 to 139 s each on one H100.", "PBEsol single point, with a search for lower electronic states, in the DFT code, 2 runs (147 atoms): 38 to 84 s each on one H100.", "PBEsol single point, with a search for lower electronic states, in the DFT code, 2 runs (147 to 148 atoms): 542 to 3,179 s each on 16 vCPUs (AMD EPYC, AMD EPYC 9755).", "RPBE single point, with a search for lower electronic states, in the DFT code, 2 runs (147 to 148 atoms): 888 to 2,521 s each on 16 vCPUs (AMD EPYC, AMD EPYC 9755).", "r²SCAN single point, with a search for lower electronic states, in the DFT code, in which at least one calculation stopped for want of memory (147 atoms): 4,611 s on 16 vCPUs (AMD EPYC).", "r²SCAN single point, with a search for lower electronic states, in the DFT code (148 atoms): 3,842 s on 32 vCPUs (AMD EPYC)."]}